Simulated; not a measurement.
{"formula": "MgAl2O4", "space_group": "Fd-3m", "property": "the elastic constants, and the bulk, shear and Young's moduli", "method": {"name": "small strains, starting from the crystal as relaxed in PBEsol", "program": "our DFT code", "run_in": "PBEsol", "as_run": ["Our DFT code strained the relaxed crystal, in PBEsol."], "in_general": "The cell is strained slightly along each independent direction, its atoms are relaxed, and the elastic constants are read from the stresses, in the ground state's own method and magnetic order. The moduli are Hill's means for a dense polycrystal at 0 K. They say how a perfect crystal gives at first, and nothing of when it yields or breaks. Our DFT code, VASP or ABINIT gives the forces and stresses, and our own scripts fit the constants to them. Outside our DFT code they also relax the atoms, and they correct VASP's stress for its cutoff."}, "notes": ["Our DFT code strained the relaxed crystal, in PBEsol."], "structure": {"origin_choice": 2, "cell": {"a": 8.106}, "sites": [["Mg", "8a", 0.125, 0.125, 0.125], ["Al", "16d", 0.5, 0.5, 0.5], ["O", "32e", 0.2635, 0.2635, 0.2635]], "relaxed_in": "PBEsol", "starting_structure": "a measured one from the Crystallography Open Database"}, "values": {"bulk_modulus_in_GPa": 190, "shear_modulus_in_GPa": 98, "Young's_modulus_in_GPa": 251}, "notes_on_the_results": {"notes": ["Elastic constants in GPa (atoms relaxed under strains of about 1%): C₁₁ = 265, C₁₂ = 152, C₄₄ = 142.", "A polycrystal, by Hill's mean: bulk modulus 190 GPa, shear modulus 98.0 GPa, Young's modulus 251 GPa, Poisson's ratio 0.28."]}, "run_times": {"this_calculation": ["Our DFT code, PBEsol relaxation in a fixed cell for the elastic constants, 3 runs (14 atoms, 5×5×5 k-mesh): from 2 s (1 step) to 11 s (5 steps) on 4 vCPUs (Intel Xeon), summing to 22 s."]}}